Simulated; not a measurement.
{"subject": "SiGe with Se on 1.56% of the Si sites (3.7×10²⁰ cm⁻³)", "series": ["Dopants on 1.56% of the Si sites of SiGe (3.7×10²⁰ cm⁻³)", "Se on Si in SiGe"], "host": {"name": "SiGe", "space_group": "F-43m", "conventional_vectors_ang": {"a": [5.547, 0.0, 0.0], "b": [0.0, 5.547, 0.0], "c": [0.0, 0.0, 5.547]}, "about": "Its lattice was relaxed beforehand in our DFT code, with r²SCAN. It's an ordered model of an alloy whose real crystals are usually disordered.", "conduction_edge_at": "0.83 of the way from Γ to X", "valence_edge_at": "Γ"}, "cell": {"about": "One neutral dopant in a periodic cell with the undoped lattice, so the dopants form an ordered array, all of them substitutional, with no pairs, clusters or compensating defects. It doesn't show whether so much can be dissolved, or how much of it would be active in a real sample. In particular, one neutral dopant can't form a negative DX centre by taking another's electron.", "formula": "Ge64Si63Se", "nearest_dopants_apart_ang": 15.7, "vectors_ang": [[0.0, 11.094, 11.094], [11.094, 0.0, 11.094], [11.094, 11.094, 0.0]]}, "structure": {"method": "r²SCAN in VASP 6.6.1 (our patched build), on a k-mesh of 3×3×3, through Γ, with our own optimiser. PBEsol first relaxed 6 starts with no symmetry in a cell of 64 atoms: the dopant on its site, with its neighbours moved out or in, with a bond broken in either of two ways, and shaken. r²SCAN then relaxed the lowest few there, each with the symmetry that it nearly had, and the best once more with no symmetry and a bond stretched. The lowest, and up to three others that might be lower at this concentration, were then relaxed in this cell. A form with less symmetry is taken only if it's lower by about 0.03 eV. In r²SCAN, a dopant whose valence differs from the replaced atom's began with a moment, and unless one is given lost it, or was lower without it. A hybrid's own relaxation, which wasn't run, might trap a carrier that this leaves free.", "known_error": "The search can miss a lower form for a dopant with two or more spare electrons. ", "site": "Si site, beside 4 Ge", "point_group": "-43m", "keeps_the_site's_symmetry": true, "dopant's_move_ang": 0.0, "bonds_ang": ["Ge 2.603", "Ge 2.603", "Ge 2.603", "Ge 2.603"], "the_replaced_atom's_bonds_ang": ["Ge 2.402", "Ge 2.402", "Ge 2.402", "Ge 2.402"], "atoms_near_the_dopant_ang": ["Se 0.000 0.000 0.000", "Ge 1.503 -1.503 1.503", "Ge 1.503 1.503 -1.503", "Ge -1.503 -1.503 -1.503", "Ge -1.503 1.503 1.503", "Si 2.792 2.792 0.014", "Si -2.792 -2.792 0.014", "Si 2.792 0.014 2.792", "Si -0.014 -2.792 2.792", "Si -2.792 0.014 -2.792", "Si -0.014 2.792 -2.792", "Si 0.014 2.792 2.792", "Si -2.792 -0.014 2.792", "Si -2.792 2.792 -0.014", "Si 0.014 -2.792 -2.792", "Si 2.792 -0.014 -2.792", "Si 2.792 -2.792 -0.014"], "other_forms": [{"energy_over_it_eV": 0.47, "site": "Si site, beside 4 Ge", "point_group": "3m", "keeps_the_site's_symmetry": false, "dopant's_move_ang": 1.0, "bonds_ang": ["Ge 2.479", "Ge 2.479", "Ge 2.479", "Ge 3.181"]}]}, "lattice_strain": {"method": "r²SCAN in VASP 6.6.1 (our patched build): the doped cell's stress, less the undoped cell's and corrected for the plane waves' cutoff and the forces left on its atoms, over the host's stiffness. This is the strain that would free the cell, to first order, averaged over the dopant's orientations. It includes the free carriers' own effect. The bands below are at the undoped lattice, and the gap's further change is the undoped host's under this strain, in r²SCAN.", "known_error": "Against measured lattices, for 17 dopants in Si, Ge, diamond, GaAs, GaSb and two oxides, the median error in the strain over the dopants' density was 0.25 Å³, or 9%, with every sign right, which passed our check. In those oxides, Nb's in SrTiO₃ was 1% too large, and Sn's in In₂O₃ 37% too small. It has no layered host.", "mean_linear_strain_percent": 0.099, "linear_strain_over_the_dopants'_density_ang3": 2.69, "gap's_further_change_eV": 0.005}, "bands": {"method": "Each method is a self-consistent run in VASP 6.6.1 (our patched build) on the structure above, with a Gaussian smearing of 0.08 eV and no spin–orbit coupling. Our own script unfolds its orbitals by projecting them on the host's Bloch states. A doped cell's band edge is where most of the weight of the host's edge state has gone, so the dopant's own states may lie in the gap beyond it. Where the dopant splits degenerate states, an edge or valley is the mean of those that fold onto one k-point of the cell. Changes are from the same cell with no dopant, and an edge's own shift is against the mean potential at the cores of the host's atoms beyond the dopant's neighbours. A share on an atom is that of the weight within all the atoms' spheres. Carriers count as free where over half of their orbital (or 35%, if that gives a whole number of them) lies on the host's few states nearest the edge, or nearly all on its nearest dozen, and the edge itself holds some. Two filled orbitals that share one such state evenly count as one. The plane waves reach 330 eV, with the PAW files Ge_GW, Se_GW and Si_GW. Levels are from the doped cell's valence edge, and their ranges are over the k-points that were run. The dopant's own are the states with over a quarter of their weight on it, within the energies that were looked at. For these levels, an edge that isn't well defined is taken as the undoped cell's, aligned by the potential at the cores, or, in a cell with no free carriers or partly filled band, as its lowest empty level, if that is higher.", "known_error": "Which of a dopant's carriers are bound, and its own levels, weren't checked against measurements, and one dopant in a cell can't be a mixture of charge states. Mo on 6.25% of In₂O₃'s In sites has no free electrons here in HSE06, though measured Mo-doped films have 2 to 5×10²⁰ cm⁻³. In our tests on F in ZnO and Al in Si, a cutoff of 620 eV with finer grids moved the meta-GGAs' change of gap, Fermi level and mass by at most 1%. For Al in 54 atoms of Si, a finer k-mesh moved HSE06's by 3%, 1% and under 1%. The array's shape matters. For 147 dopants in two shapes of cell, scaled to one concentration, r²SCAN's change of gap differed by a median of 0.012 eV (28% of it), and for one in ten by over 0.04 eV, or more than its own size.", "HSE06, a screened hybrid": {"k_mesh": "2×2×2, through Γ", "spin": "It was run without spin.", "outcome": "The dopant mixes so strongly with the host's conduction band that its electrons are neither clearly free nor clearly bound, so they are given no number, Fermi level or mass.", "undoped_gap_eV": 1.092, "conduction_edge": {"note": "It isn't well defined, since the dopant spreads its weight over levels that lie well apart.", "split_between": [{"shift_eV": -0.3, "weight_percent": 26}, {"shift_eV": 0.024, "weight_percent": 54}, {"shift_eV": 0.154, "weight_percent": 19}]}, "valence_edge": {"shift_eV": -0.044, "weight_kept_percent": 98, "on_the_dopant_percent": 0.8}, "gap_between_the_cell's_filled_and_empty_bands_at_the_k_points_run_eV": 0.177, "next_valleys": [{"band": "conduction", "at": "L", "from_the_edge_when_undoped_eV": 0.427, "change_eV": null}], "conduction_band_at_the_level_that_one_electron_for_each_dopant_would_reach": {"slope_over_the_undoped_band's": 0.98, "at_each_pair_of_k_points": [0.99, 0.97], "with_only_the_seven_nearest_put_down_to_the_array": 0.95, "with_the_array's_own_slowing": 0.91, "weight_kept_percent": 83, "on_the_dopant_percent": 2.3, "mostly_in_its_shell": "p", "on_the_replaced_atom_when_undoped_percent": 0.7}, "impurity_bands_in_the_gap": [{"range_at_its_few_k_points_eV": [0.45, 0.94], "on_the_dopant_percent": 11, "on_its_neighbours_percent": 40, "can_hold_electrons": 2}], "energies_looked_at_eV": [-1.0, 3.0], "notes": ["Its k-mesh is too coarse to give a wide band's mean level or filling, and may part one such band into several entries."]}, "r²SCAN, a meta-GGA": {"k_mesh": "5×5×5, through Γ", "spin": "It was run without spin.", "outcome": "The dopant mixes so strongly with the host's conduction band that its electrons are neither clearly free nor clearly bound, so they are given no number, Fermi level or mass.", "undoped_gap_eV": 0.774, "conduction_edge": {"note": "It isn't well defined, since the dopant spreads its weight over levels that lie well apart.", "split_between": [{"shift_eV": -0.206, "weight_percent": 37}, {"shift_eV": 0.033, "weight_percent": 41}, {"shift_eV": 0.159, "weight_percent": 21}]}, "valence_edge": {"shift_eV": -0.045, "weight_kept_percent": 98, "on_the_dopant_percent": 0.9}, "gap_between_the_cell's_filled_and_empty_bands_at_the_k_points_run_eV": 0.033, "next_valleys": [{"band": "conduction", "at": "L", "from_the_edge_when_undoped_eV": 0.421, "change_eV": null}], "impurity_bands_in_the_gap": [{"mean_eV": 0.64, "range_eV": [0.26, 0.77], "filled_percent": 95, "on_the_dopant_percent": 12, "on_its_neighbours_percent": 41, "can_hold_electrons": 2}], "energies_looked_at_eV": [-1.0, 2.6]}, "TASK, a meta-GGA made for band gaps": {"k_mesh": "5×5×5, through Γ", "spin": "It was run without spin.", "outcome": "The dopant mixes so strongly with the host's conduction band that its electrons are neither clearly free nor clearly bound, so they are given no number, Fermi level or mass.", "undoped_gap_eV": 1.105, "conduction_edge": {"note": "It isn't well defined, since the dopant spreads its weight over levels that lie well apart.", "split_between": [{"shift_eV": -0.29, "weight_percent": 25}, {"shift_eV": 0.008, "weight_percent": 48}, {"shift_eV": 0.13, "weight_percent": 25}]}, "valence_edge": {"shift_eV": -0.048, "weight_kept_percent": 98, "on_the_dopant_percent": 0.9}, "gap_between_the_cell's_filled_and_empty_bands_at_the_k_points_run_eV": 0.106, "next_valleys": [{"band": "conduction", "at": "L", "from_the_edge_when_undoped_eV": 0.541, "change_eV": null}], "impurity_bands_in_the_gap": [{"mean_eV": 0.88, "range_eV": [0.5, 1.01], "filled_percent": 98, "on_the_dopant_percent": 12, "on_its_neighbours_percent": 44, "can_hold_electrons": 2}], "energies_looked_at_eV": [-1.1, 3.0]}, "LAK, a meta-GGA made for gaps and bonding": {"k_mesh": "5×5×5, through Γ", "spin": "It was run without spin.", "outcome": "The dopant mixes so strongly with the host's conduction band that its electrons are neither clearly free nor clearly bound, so they are given no number, Fermi level or mass.", "undoped_gap_eV": 1.111, "conduction_edge": {"note": "It isn't well defined, since the dopant spreads its weight over levels that lie well apart.", "split_between": [{"shift_eV": -0.256, "weight_percent": 27}, {"shift_eV": 0.012, "weight_percent": 47}, {"shift_eV": 0.134, "weight_percent": 24}]}, "valence_edge": {"shift_eV": -0.043, "weight_kept_percent": 98, "on_the_dopant_percent": 0.8}, "gap_between_the_cell's_filled_and_empty_bands_at_the_k_points_run_eV": 0.089, "next_valleys": [{"band": "conduction", "at": "L", "from_the_edge_when_undoped_eV": 0.451, "change_eV": null}], "impurity_bands_in_the_gap": [{"mean_eV": 0.92, "range_eV": [0.56, 1.03], "filled_percent": 98, "on_the_dopant_percent": 12, "on_its_neighbours_percent": 44, "can_hold_electrons": 2}], "energies_looked_at_eV": [-0.9, 2.9]}}, "run_times": ["PBEsol relaxation of a doped cell in VASP, 6 runs (64 atoms): 242 to 342 s each on 8 vCPUs (AMD EPYC, Intel Xeon).", "r²SCAN relaxation of a doped cell in VASP, 3 runs (64 atoms): 478 to 591 s each on 16 vCPUs (AMD EPYC).", "r²SCAN relaxation of a doped cell in VASP, 3 runs (64 to 128 atoms): 464 to 1,313 s each on 32 vCPUs (AMD EPYC).", "r²SCAN bands of the doped cell in VASP (128 atoms): 944 s on 32 vCPUs (AMD EPYC).", "r²SCAN stress of the doped cell in VASP (128 atoms): 1,883 s on 32 vCPUs (AMD EPYC).", "r²SCAN stress of the undoped cell in VASP (128 atoms): 1,662 s on 32 vCPUs (AMD EPYC).", "r²SCAN bands of the undoped cell in VASP (128 atoms): 1,457 s on 32 vCPUs (Intel Xeon).", "TASK bands of the doped cell in VASP (128 atoms): 1,755 s on 32 vCPUs (AMD EPYC).", "TASK bands of the undoped cell in VASP (128 atoms): 1,346 s on 32 vCPUs (AMD EPYC).", "LAK bands of the doped cell in VASP (128 atoms): 1,306 s on 32 vCPUs (AMD EPYC).", "LAK bands of the undoped cell in VASP (128 atoms): 1,704 s on 32 vCPUs (AMD EPYC).", "HSE06 bands of the doped cell in VASP (128 atoms): 9,100 s on 32 vCPUs (AMD EPYC).", "HSE06 bands of the undoped cell in VASP (128 atoms): 9,021 s on 32 vCPUs (Intel Xeon).", "HSE06 bands of the undoped cell with carriers in a uniform background in VASP (128 atoms): 10,440 s on 32 vCPUs (AMD EPYC)."]}